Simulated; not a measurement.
{"formula": "Y3PdPt2In3", "space_group": "P-62m", "property": "surface energy and work function", "of": {"face": "(1 0 -1 0)", "terminations": ["YPdIn, with In at 1.71 Å beneath it as cut", "In, with Pt at 0.50 Å beneath it as cut"]}, "method": {"name": "r²SCAN on a slab", "program": "dft", "known_error": "In our r²SCAN tests, work functions were 0.2 eV too low on average and up to 0.7 (37 faces of 16 crystals), and five elements' mean surface energies within 21% of measurement; compounds' are untested."}, "notes": ["The surface stress is rough: in our test on one face of a metal, it went from 0.8 to 1.9 N/m with the mesh and the thickness.", "The slab's two sides differ, so its energy and stress are their means, and any pair of numbers is in the order of the terminations.", "The slab is bare and stoichiometric. A learned potential (PET-OMat) chose its cut and starting positions, from which r²SCAN relaxed it, with its middle held. A reconstruction may have been missed, and no other thickness was tried.", "The values leave out spin–orbit coupling."], "structure": {"cell": {"a": 7.677, "c": 3.817}, "sites": [["Y", "3f", 0.4107, 0, 0], ["Pd", "1a", 0, 0, 0], ["Pt", "2d", "1/3", "2/3", 0.5], ["In", "3g", 0.7422, 0, 0.5]], "relaxed_in": "r²SCAN", "starting_structure": "a calculated one from the Open Quantum Materials Database", "slab": {"atoms": 18, "thickness_A": 13.3, "surface_cell": {"a": 3.82, "b": 7.68, "gamma": 90.0}}}, "values": {"mean_surface_energy_J_per_m2": 1.35, "work_function_eV": [3.77, 4.23], "mean_tensile_surface_stress_averaged_over_directions_N_per_m": 1.1, "outer_atoms_move_out_from_slab_middle_A": [{"Y": -0.23, "Pd": -0.12, "In": 0.19}, {"In": 0.12}]}, "ground_state": {"method": "r²SCAN", "program": "dft", "energy_above_hull_meV_per_atom": 0, "magnetic_order": "none"}, "notes_on_the_results": {"notes": ["The cut breaks 13.7 Y–In (3.36 Å), 6.8 Pd–In (2.75 Å), 6.8 Y–Pt (3.00 Å), 3.4 Pt–In (2.89 Å) and 3.4 Y–Pd (3.15 Å) bonds per nm², for the two new faces together.", "Another cut of this face gives 1.37 J/m², as the mean of its two sides.", "Another cut of this face gives 1.35 J/m²."]}, "run_times": {"this_property": ["The learned potential PET-OMat, first guess at the structure, which DFT may not use (9 atoms): 10 s on 4 vCPUs (AMD EPYC).", "The learned potential PET-OMat, screening and relaxations of candidate slabs, 3 runs (at most 112 atoms): from 41 s (1 face) to 3.8 min (9 faces) on 16 vCPUs (AMD EPYC), summing to 5.8 min.", "r²SCAN relaxation in a fixed cell, 6 runs (cell with vacuum): from 63 s (18 atoms, 50 k-points, 6 steps) to 6.3 min (54 atoms, 20 k-points, 5 steps) on 16 vCPUs, summing to 14 min.", "r²SCAN single point, 8 runs: from 42 s (18 atoms, 120 k-points, cell with vacuum) to 3.1 min (54 atoms, 45 k-points, cell with vacuum) on 16 vCPUs (Intel Xeon), summing to 13 min.", "r²SCAN single point, 3 runs (9 atoms): from 1.9 min (1,200 k-points) to 2.5 min (1,275 k-points) on 4 vCPUs (Intel Xeon), summing to 6.7 min.", "Together these used 9.2 vCPU-hours.", "These runs were for 6 cuts of its faces together."]}}